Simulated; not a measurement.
{"formula": "Dy(HCO2)3", "space_group": "R3m", "property": "Raman spectrum", "method": {"name": "harmonic modes at Γ, from force constants, Born charges and Raman tensors by perturbation theory in r²SCAN, with Placzek's formula for a powder's areas at 532 nm and 300 K, off resonance", "program": "Our DFT code, with our own scripts for the modes, their symmetries and their areas", "known_error": "In our tests on 40 insulators, half of 110 measured Raman lines were met within 1.4%, and nine in ten within 7%; the line of largest area was the one that is measured strongest in 8 of 10 crystals (whose spectra we took from memory), and no efficiency was set against a measured one."}, "notes": ["Strongest means of largest area. Widths aren't calculated, and a narrow line may stand taller.", "Only a few kinds of bond are examined in naming a mode's motion, so it may also stretch others.", "Polar modes are given at their transverse frequencies, with only the Raman area that is scattered within about 15 cm⁻¹ of those. Their longitudinal and oblique waves scatter at other frequencies, and are left out of the lines, the total and the shares.", "Our tests of these vibrations against measurement had no crystal with a partly filled 4f shell in the core.", "The remaining notes are on the crystal's structure and ground state.", "Dy is calculated as trivalent, with its 4f electrons held in the core, so their moment and levels are left out. Its PAW file is pslibrary's, regenerated with an added f projector that was set by agreement with VASP.", "The gap in r²SCAN is usually too narrow, but the 4f levels that are left out, above all Pr's and Tb's, can really lie inside a wide gap, and make the real one narrower still."], "caution": "Some of these results are doubtful; see the notes after them.", "structure": {"cell": {"a": 10.342, "c": 3.951}, "sites": [["Dy", "3a", 0, 0, 0], ["H", "9b", 0.1614, 0.8386, 0.4769], ["C", "9b", 0.1796, 0.8204, 0.2125], ["O", "9b", 0.1313, 0.8687, 0.9836], ["O", "9b", 0.2494, 0.7506, 0.1604]], "relaxed_in": "r²SCAN", "starting_structure": "a calculated one from the Open Quantum Materials Database"}, "values": {"lines_allowed_by_symmetry": 20, "strongest_line_cm-1": 3067, "strongest_line_percent_of_area": 27, "strongest_line_efficiency_1e-9_per_cm_per_sr": 99, "total_efficiency_1e-9_per_cm_per_sr": 360, "lines": [{"frequency_cm-1": 149, "symmetry": "E", "area_percent_of_strongest": 3, "kinetic_energy_and_motion": "O 51%, C 26%, Dy 19%; shifts HCO₂ groups"}, {"frequency_cm-1": 154, "symmetry": "A1", "area_percent_of_strongest": 2, "kinetic_energy_and_motion": "Dy 45%, O 38%, C 16%; stretches Dy–O"}, {"frequency_cm-1": 180, "symmetry": "E", "area_percent_of_strongest": 69, "kinetic_energy_and_motion": "O 47%, C 28%, H 21%; turns HCO₂ groups"}, {"frequency_cm-1": 210, "symmetry": "E", "area_percent_of_strongest": 5, "kinetic_energy_and_motion": "O 72%, C 21%; shifts HCO₂ groups"}, {"frequency_cm-1": 232, "symmetry": "E", "area_percent_of_strongest": 13, "kinetic_energy_and_motion": "O 53%, C 20%, Dy 17%; stretches Dy–O"}, {"frequency_cm-1": 268, "symmetry": "E", "area_percent_of_strongest": 36, "kinetic_energy_and_motion": "O 84%; turns HCO₂ groups"}, {"frequency_cm-1": 277, "symmetry": "A1", "area_percent_of_strongest": 11, "kinetic_energy_and_motion": "O 84%, C 15%; shifts HCO₂ groups"}, {"frequency_cm-1": 317, "symmetry": "A1", "area_percent_of_strongest": 1, "kinetic_energy_and_motion": "O 78%, C 15%; turns HCO₂ groups"}, {"frequency_cm-1": 331, "symmetry": "E", "area_percent_of_strongest": 10, "kinetic_energy_and_motion": "O 90%; turns HCO₂ groups"}, {"frequency_cm-1": 785, "symmetry": "E", "area_percent_of_strongest": 3, "kinetic_energy_and_motion": "O 75%, C 23%; bends HCO₂ groups"}, {"frequency_cm-1": 788, "symmetry": "A1", "area_percent_of_strongest": 3, "kinetic_energy_and_motion": "O 72%, C 25%; bends HCO₂ groups"}, {"frequency_cm-1": 1113, "symmetry": "E", "area_percent_of_strongest": 1, "kinetic_energy_and_motion": "H 61%, C 34%; bends HCO₂ groups"}, {"frequency_cm-1": 1381, "symmetry": "E", "area_percent_of_strongest": 20, "kinetic_energy_and_motion": "O 56%, C 40%; stretches C–O symmetrically"}, {"frequency_cm-1": 1387, "symmetry": "A1", "area_percent_of_strongest": 59, "kinetic_energy_and_motion": "O 58%, C 38%; stretches C–O symmetrically"}, {"frequency_cm-1": 1437, "symmetry": "A1", "area_percent_of_strongest": 8, "kinetic_energy_and_motion": "H 66%, O 22%; bends HCO₂ groups"}, {"frequency_cm-1": 1461, "symmetry": "E", "area_percent_of_strongest": 3, "kinetic_energy_and_motion": "H 81%, O 15%; bends HCO₂ groups"}, {"frequency_cm-1": 1597, "symmetry": "A1", "area_percent_of_strongest": 6, "kinetic_energy_and_motion": "C 58%, H 27%; stretches C–O antisymmetrically"}, {"frequency_cm-1": 1601, "symmetry": "E", "area_percent_of_strongest": 2, "kinetic_energy_and_motion": "C 67%, O 20%; stretches C–O antisymmetrically"}, {"frequency_cm-1": 3067, "symmetry": "A1", "area_percent_of_strongest": 100, "kinetic_energy_and_motion": "H 92%; stretches C–H"}, {"frequency_cm-1": 3069, "symmetry": "E", "area_percent_of_strongest": 9, "kinetic_energy_and_motion": "H 92%; stretches C–H"}], "optical_modes_by_where_symmetry_allows_them": {"Raman and infrared": "8A1 + 12E", "neither Raman nor infrared": "4A2"}, "mean_electronic_permittivity": 2.97}, "ground_state": {"method": "r²SCAN", "program": "our DFT code", "energy_above_hull_meV_per_atom": 129, "magnetic_order_without_4f_moments": "none"}, "notes_on_the_results": {"notes": ["The line at 180 cm⁻¹ is 69% as strong as the strongest, so the calculation's error could make them change places.", "In the vibration at 3067 cm⁻¹, with the largest move of an atom taken as 0.1 Å, the first-order changes of length include +0.11 Å for C–H (1.09 Å long).", "For the three strongest lines, the sites with at least 15% of the kinetic energy are: H (92%) in the A1 line at 3067 cm⁻¹; O1 (41%), C (28%) and H (21%) in the E line at 180 cm⁻¹; C (38%), O2 (32%) and O1 (25%) in the A1 line at 1387 cm⁻¹. An element's sites are numbered in the structure's order.", "A separate calculation of its harmonic spectrum, by frozen waves, found no imaginary mode at its own wavevectors."]}, "run_times": {"this_property": ["Our DFT code, r²SCAN DFPT Γ-point phonons, permittivity and Born charges with their ground state (13 atoms, 112 k-points): 3.6 min on 16 vCPUs (Intel Xeon).", "Our DFT code, r²SCAN DFPT Raman tensors and χ⁽²⁾ with their ground state (13 atoms, 4×4×4 k-mesh, 4×4×4 k-mesh for the field's response in a reduced basis): 2.9 min on 16 vCPUs (Intel Xeon).", "Together these used 1.7 vCPU-hours."]}}